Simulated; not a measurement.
{"material": "I4₁md TaP(001) on Fm-3m Pt(111)", "family": "joints between two conductors", "design": {"substrate": "Pt", "film": "TaP", "fit": 1}, "method": "One abrupt interface between two stoichiometric slabs in vacuum, at 0 K, with the film strained to the substrate. Indices are on the axes of each space group's standard setting. Each crystal was relaxed beforehand in r²SCAN+rVV10 in VASP. The learned potential PET-MAD ranked its faces and endings, and with D3 chose the arrangement, and but for magnetic metals and some other magnets set the film's thinning and inner displacements and each slab's far face, which DFT holds as they are. On earlier builds of our DFT code (PAW, 480 eV, dipole correction), r²SCAN+rVV10 first relaxed up to 6 Å on each side of the interface, and the same atoms of each slab alone, for up to three pairs of endings. The reported pair is the one that then had the highest work of separation less the cost of its two cuts, which is the potential's less what the bare slabs gain in DFT. The (001) of TaP is cut with its metal outermost. Wherever its bare slab's outer plane isn't yet wholly of P, the method starts that slab again with its outer bilayer slid and turned over, so that each Ta lies over an atom of P in the next bilayer, and each P over one of Ta. The film is then joined to the substrate again. PET-MAD, with D3, tries 48 placings of the two relaxed slabs as rigid bodies, and r²SCAN+rVV10 relaxes the best. That cell ends 0.95 J/m² above the first, so the first is reported. In the reported joined cell, TaP's outer plane is still wholly of Ta. The other bare slab is the search's own, and may not be its lowest.", "check_against_measurements": {"summary": "The works were compared with published values for 30 pairs. The 6 pairs of solid elements, whose values rest on estimated surface energies, were 0.27 J/m² off (root mean square), but the 24 of a metal on a carbide, nitride or boride, mostly measured as liquid drops and then raised by 28% (the median by which the solid metals' calculated surface energies exceed their liquids' measured surface tensions), were 1.3 J/m² too high on average, and their differences hardly beat predicting none (1.15 against 1.26 J/m²). The work functions of 41 faces, nearly all of elements, were 0.31 eV off, and 0.11 eV too low on average. Works between other compounds, and the distance, are unchecked. About a fifth of the library was added after this comparison: most of its magnets, ordered alloys and semimetals, every crystal of over 24 atoms, and those with Pr, Nd or a noble gas.", "properties": {"work of separation": {"bar": "missed, with an error in a change of 1.18 J/m², against a bar of 0.45 and 1.44 for predicting no change", "least_change_taken_as_resolved": "1.45 J/m²"}, "contact potential": {"bar": "missed, with an error in a change of 0.41 eV, against a bar of 0.30 and 0.82 for predicting no change", "least_change_taken_as_resolved": "0.45 eV"}}}, "warnings": ["Nothing tests how far the two crystals would react in time, or whether this interface could be grown. Other faces, endings or oxygen contents can give very different values."], "caution": "Some of these results are doubtful; see the notes after them.", "substrate": {"formula": "Pt", "space_group": "Fm-3m", "lattice_lengths_A": [3.935, 3.935, 3.935], "face": "(111)", "cells_in_the_ending": 1, "outer_planes_before_relaxing": "Pt, Pt at 2.3 Å", "bare_work_function_eV": 5.84}, "film": {"formula": "TaP", "space_group": "I4_1md", "lattice_lengths_A": [3.318, 3.318, 11.35], "face": "(001)", "cells_in_the_ending": 1, "outer_planes_before_relaxing": "Ta, P at 0.9 Å, Ta at 2.8 Å", "on_the_relaxed_bare_face": "each element's outermost atom lies at a depth of 0.0 Å for P and 0.9 Å for Ta", "note": "The lattice lengths are the unstrained crystal's, and the bare levels the strained film's.", "bare_work_function_eV": 4.44}, "fit": "3 cells of TaP(001) on 5 of Pt(111), with [1-10] along [1-21], in 33.5 Å² and 60 atoms; the film is strained by +2.7% and −1.1% in the plane and −0.4% along its normal", "values": {"work_of_separation_J_per_m2": 4.32, "shortest_distance_across_A": 2.57, "contact_potential_eV": -1.4}, "standard_errors": {}, "definitions": {"work_of_separation_J_per_m2": "The energy to part the interface into two relaxed slabs, with the film still strained.", "shortest_distance_across_A": "The shortest distance between an atom of the substrate and one of the film.", "contact_potential_eV": "The film's work function less the substrate's, on the bare faces that join."}, "search": ["the learned potential PET-MAD, with D3's dispersion, relaxed 32 placings, and has a work of separation of 5.92 J/m² for this one, against its own bare slabs", "TaP ends, before relaxing and in one cell of its face, in Ta, P at 0.9 Å, Ta at 2.8 Å"], "other_endings": [], "bonding": "shortest distance across 2.57 Å (Ta–Pt, the film's atom first); contacts within 1.17 times their covalent radii and 0.7 Å of both atoms' shortest: Ta–Pt 29.8 per nm² at 2.57–3.22 Å", "structure": {"cell_A": [[0.0, 4.82, 0.0], [-6.957, -2.41, 0.0], [0.0, 0.0, 40.32]], "symbols": "Pt Pt Pt Pt Pt Pt Pt Pt Pt Pt Pt Pt Pt Pt Pt Pt Pt Pt Pt Pt Pt Pt Pt Pt Pt Pt Pt Pt Pt Pt P Ta P Ta P Ta P Ta P Ta P Ta P Ta P Ta P Ta P Ta P Ta P Ta P Ta P Ta P Ta", "substrate_atoms": 30, "positions_from_the_learned_potential_A": [[-4.17, 0.81, 7.26], [-5.56, 1.61, 9.55], [-2.78, -0.0, 11.8], [-4.17, 0.8, 14.06], [-5.58, 1.59, 16.34], [-5.52, -0.1, 18.72], [-1.39, 0.81, 7.26], [-2.78, 1.61, 9.55], [-0.0, -0.0, 11.8], [-1.39, 0.82, 14.05], [-2.78, 1.61, 16.35], [-2.78, -0.04, 18.71], [-2.78, 3.22, 7.26], [-4.17, -0.8, 9.55], [-1.39, 2.41, 11.8], [-2.78, 3.21, 14.05], [-4.17, -0.83, 16.33], [-4.21, 2.3, 18.69], [-5.56, -1.6, 7.26], [-6.96, -0.8, 9.55], [-4.17, 2.41, 11.8], [-5.57, -1.61, 14.06], [-6.95, -0.8, 16.34], [-0.06, 0.02, 18.72], [-6.96, 0.81, 7.26], [-1.39, 4.02, 9.55], [-5.57, -0.0, 11.8], [-0.0, 3.22, 14.05], [-1.4, 4.03, 16.33], [-1.36, 2.43, 18.69], [-3.93, 1.17, 33.06], [-3.93, -1.24, 32.16], [-2.77, -0.03, 30.23], [-5.09, -0.03, 29.27], [-3.93, -1.24, 27.4], [-3.93, 1.17, 26.46], [-5.09, -0.02, 24.58], [-2.77, -0.03, 23.67], [-3.91, 1.23, 21.79], [-3.96, -1.16, 20.86], [-1.62, 3.58, 33.06], [-1.61, 1.17, 32.16], [-0.45, 2.38, 30.23], [-2.77, 2.38, 29.27], [-1.61, 1.17, 27.4], [-1.61, 3.58, 26.46], [-2.77, 2.38, 24.58], [-0.46, 2.37, 23.68], [-1.63, 3.52, 21.79], [-1.58, 1.09, 20.86], [-6.25, -1.24, 33.06], [-6.25, 1.17, 32.16], [-5.09, 2.38, 30.23], [-0.45, -0.03, 29.27], [-6.25, 1.17, 27.4], [-6.25, -1.24, 26.46], [-0.46, -0.04, 24.58], [-5.09, 2.39, 23.68], [-6.25, -1.23, 21.82], [-6.25, 1.17, 20.89]], "relaxed_positions_A": [[-4.17, 0.81, 7.26], [-5.56, 1.61, 9.55], [-2.78, 0.0, 11.8], [-4.17, 0.76, 14.06], [-5.6, 1.56, 16.31], [-5.53, -0.1, 18.66], [-1.39, 0.81, 7.26], [-2.78, 1.61, 9.55], [0.0, 0.0, 11.8], [-1.4, 0.77, 14.04], [-2.8, 1.57, 16.34], [-2.79, -0.06, 18.68], [-2.78, 3.22, 7.26], [-4.17, -0.8, 9.55], [-1.39, 2.41, 11.8], [-2.79, 3.17, 14.04], [-4.19, -0.86, 16.31], [-4.22, 2.3, 18.65], [-5.56, -1.6, 7.26], [-6.96, -0.8, 9.55], [-4.17, 2.41, 11.8], [-5.57, -1.64, 14.04], [-6.97, -0.84, 16.32], [-0.06, -0.02, 18.66], [-6.96, 0.81, 7.26], [-1.39, 4.02, 9.55], [-5.57, 0.0, 11.8], [-0.0, 3.18, 14.03], [-1.42, 3.98, 16.31], [-1.36, 2.4, 18.66], [-3.94, 1.15, 33.13], [-3.94, -1.26, 32.22], [-2.78, -0.06, 30.29], [-5.1, -0.06, 29.33], [-3.94, -1.26, 27.47], [-3.94, 1.15, 26.53], [-5.1, -0.05, 24.64], [-2.78, -0.06, 23.71], [-3.94, 1.19, 21.82], [-3.96, -1.21, 20.85], [-1.62, 3.56, 33.13], [-1.62, 1.15, 32.22], [-0.46, 2.35, 30.29], [-2.78, 2.35, 29.33], [-1.62, 1.15, 27.47], [-1.62, 3.56, 26.53], [-2.78, 2.35, 24.65], [-0.47, 2.35, 23.72], [-1.63, 3.51, 21.82], [-1.61, 1.08, 20.85], [-6.26, -1.26, 33.13], [-6.26, 1.15, 32.22], [-5.1, 2.35, 30.29], [-0.46, -0.06, 29.33], [-6.26, 1.15, 27.47], [-6.26, -1.26, 26.53], [-0.46, -0.06, 24.64], [-5.09, 2.36, 23.72], [-6.26, -1.26, 21.82], [-6.26, 1.14, 20.85]], "largest_force_eV_per_A": 0.054}, "notes_on_the_results": {"warnings": ["TaP has few states at its Fermi level, which its faces, strain or doping can therefore move, and it's calculated without spin–orbit coupling.", "Alone, the slab of TaP has rearranged, moving an atom of Ta by 2.0 Å. Its bare levels are that slab's, and the work is measured against it.", "The new slab is one more start, and not a search of the face's reconstructions, and the second joined cell is one more placing. A lower joined cell would have a higher work, and could have another line-up and dipole. The comparison with measurements had each search's own bare slabs and joined cell, so it doesn't test a work that is found this way."]}, "run_times": ["structure search with the learned potential PET-MAD and D3 (60 atoms): 75 s on 16 vCPUs (AMD EPYC).", "r²SCAN+rVV10 relaxation of a slab in our DFT code, 3 runs (30 to 60 atoms): 34 to 80 s each on 16 vCPUs (AMD EPYC, Intel Xeon).", "r²SCAN+rVV10 single point of a slab in our DFT code, 3 runs (30 to 60 atoms): 56 to 250 s each on 16 vCPUs (AMD EPYC).", "r²SCAN+rVV10 single point of a slab in our DFT code, 2 runs (60 atoms): 219 to 240 s each on 32 vCPUs (AMD EPYC).", "r²SCAN+rVV10 single point of a slab in our DFT code, 3 runs (30 atoms): 82 to 118 s each on 16 vCPUs (AMD EPYC, Intel Xeon).", "r²SCAN+rVV10 relaxation of a slab in our DFT code (30 atoms): 61 s on 8 vCPUs (AMD EPYC).", "search of a film's placings with the learned potential PET-MAD and D3 (60 atoms): 42 s on 16 vCPUs (Intel Xeon).", "r²SCAN+rVV10 relaxation of a slab in our DFT code (60 atoms): 149 s on 16 vCPUs (AMD EPYC)."]}